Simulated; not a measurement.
{"material": "Na(110) on Sr-ended SrHfO₃(101) (orthorhombic perovskite structure)", "family": "metal films on oxides and halides", "design": {"metal": "Na(110)", "substrate": "SrHfO3(101):Sr"}, "interface": "Na(110) on Sr-ended SrHfO₃(101) (orthorhombic perovskite structure)", "metal_structure": "bcc", "model": "A clean film on a clean face, at 0 K. It is strained to a common cell with at least six of its atoms to a layer, and never to a smaller one or a multiple of that, even where the two lattices match, so it usually meets the face at many different sites. The work of adhesion is the work to part them, or twice the metal's surface energy if that is less. The contact angle follows from it by the Young–Dupré equation.", "method": "r²SCAN+rVV10 with PAW at 450 eV, in the DFT code. The learned potential PET-MAD searched for the face's reconstruction and the film's placing, and DFT relaxed the lowest that it found, with the ceramic's lower half held and the film's outer layers rigid. There is no dipole correction. Each material's crystal and surface energy, and an insulator's band edges, were calculated once beforehand, and aren't among this design's timed runs.", "check_against_measurements": {"summary": "The work of adhesion was compared with published wetting, mostly read at second hand (Harding 1970, Ogino 1973, Li 1992, Gladkikh 2015, and others). Nearly all is of liquid drops, whose works were divided by 0.78, the median ratio of the liquids' measured tensions to the calculated surface energies. On 46 pairs, changes were 0.73 J/m² off, against 0.84 for predicting none, but changes of substrate alone were no better than predicting none, and Fe, Co and Ni on silica came out about 1 J/m² too low. So the least change is supported only for a change of metal. A single contact angle, fitted to all pairs, does better, at 0.60. Pairs that reacted in the laboratory were left out, though some are allowed here, such as Ti on MgO. The angle was not scored, and the height and the barrier are unchecked. Three pairs that were found later, on Y₂O₃ and BaTiO₃, were missed by 0.4 to 0.6 J/m², and leave those figures nearly as they are. Only 16 of the listed crystals were compared, so the rest are unchecked, as are films of Sb, Bi and compounds.", "properties": {"work of adhesion": {"bar": "missed, with an error in a change of 0.73 J/m² where at most 0.45 was allowed, and 73% of signs right where 80% were needed", "least_change_taken_as_resolved": "0.8 J/m²"}}, "failed": {"a work of adhesion's change between two substrates": "an error in a change of 0.68 J/m², against a bar of 0.45 and 0.60 for predicting no change"}}, "warnings": ["This face's ending names its highest atoms, or an ionic crystal's highest cation, which needn't make up its whole outer plane.", "To fit the cell, the film is strained by over 7% in one direction, far more than a thick film would hold. The work to part is that strained film's, while the metal's surface energy, which sets the contact angle and caps the work of adhesion, is the unstrained one."], "caution": "Some of these results are doubtful; see the notes after them.", "work_of_adhesion_J_per_m2": 0.53, "work_to_part_J_per_m2": 0.61, "work_to_part_before_sides_relax_J_per_m2": 0.72, "work_to_part_by_PET_MAD_J_per_m2": 0.45, "given_back_as_sides_relax_J_per_m2": {"film": 0.1, "ceramic": 0.02}, "contact_angle_degrees": 0, "metal_surface_energy_J_per_m2": 0.26, "ceramic_surface_energy_mean_of_both_faces_J_per_m2": 1.5, "first_layer_above_highest_ceramic_atom_angstrom": 2.72, "first_layer_to_nearest_ceramic_atom": {"Na–O": {"least_angstrom": 2.29, "mean_angstrom": 3.0, "film_atoms": 11, "film_atoms_near_the_least": 8, "near_means_within_angstrom": 0.35}, "Na–Hf": {"least_angstrom": 4.28, "mean_angstrom": 4.92, "film_atoms": 11, "film_atoms_near_the_least": 8, "near_means_within_angstrom": 0.35}, "Na–Sr": {"least_angstrom": 3.63, "mean_angstrom": 3.75, "film_atoms": 11, "film_atoms_near_the_least": 10, "near_means_within_angstrom": 0.35}}, "in_the_top_angstrom_of_a_cell_of_the_bare_face": "4 O and 4 Sr", "area_angstrom2": 132.8, "film_principal_strains": [0.0616, -0.0924], "angle_as_laid_between_film_shortest_in_plane_bond_and_face_shortest_repeat_degrees": 11.3, "k_mesh": [2, 2, 1], "electron_barrier_with_HSE06_edges_eV": 1.86, "ceramic_HSE06_gap_on_its_mesh_eV": 5.88, "barrier_range_over_the_middle_atoms_eV": 0.2, "barrier_definition": "The bulk's HSE06 conduction edge, lined up on the electrostatic potential at the slab's middle atoms, less the slab's r²SCAN+rVV10 Fermi level. The range is the span of those atoms' line-ups. That span is between single sites of a thin, relaxed slab, and isn't the mean's error. In 173 test designs the innermost atoms alone moved the mean by at most about 0.25 eV.", "bulk_HSE06_and_r2SCAN_edges_seconds_on_16_CPUs": 79, "crystals": ["SrHfO₃ is indexed in Pnma, with a = 5.781 Å, b = 8.139 Å, c = 5.754 Å, as DFT relaxed it. It started from the Materials Project's entry mp-3378, which PET-MAD relaxed first."], "structure_relaxed_by_PET_MAD": {"cell_angstrom": [[-8.156, 8.139, 0.0], [-8.156, -8.139, 0.0], [0.0, 0.0, 33.42]], "elements": ["O", "O", "O", "O", "O", "O", "O", "O", "Hf", "Hf", "Hf", "Hf", "Hf", "Hf", "Hf", "Hf", "O", "O", "O", "O", "O", "O", "O", "O", "Sr", "Sr", "Sr", "Sr", "O", "O", "O", "O", "O", "O", "O", "O", "Sr", "Sr", "Sr", "Sr", "O", "O", "O", "O", "O", "O", "O", "O", "Hf", "Hf", "Hf", "Hf", "Hf", "Hf", "Hf", "Hf", "O", "O", "O", "O", "O", "O", "O", "O", "Sr", "Sr", "Sr", "Sr", "O", "O", "O", "O", "O", "O", "O", "O", "Sr", "Sr", "Sr", "Sr", "O", "O", "O", "O", "O", "O", "O", "O", "Hf", "Hf", "Hf", "Hf", "Hf", "Hf", "Hf", "Hf", "O", "O", "O", "O", "O", "O", "O", "O", "Sr", "Sr", "Sr", "Sr", "O", "O", "O", "O", "O", "O", "O", "O", "Sr", "Sr", "Sr", "Sr", "Na", "Na", "Na", "Na", "Na", "Na", "Na", "Na", "Na", "Na", "Na", "Na", "Na", "Na", "Na", "Na", "Na", "Na", "Na", "Na", "Na", "Na", "Na", "Na", "Na", "Na", "Na", "Na", "Na", "Na", "Na", "Na", "Na", "Na", "Na", "Na", "Na", "Na", "Na", "Na", "Na", "Na", "Na", "Na"], "positions_angstrom": [[-6.122, 2.038, 5.5], [-6.122, -6.101, 5.5], [-12.189, -4.011, 5.71], [-4.033, -4.011, 5.71], [-12.189, -0.052, 5.711], [-4.033, -0.052, 5.711], [-10.022, -2.032, 5.634], [-10.022, 6.107, 5.634], [-6.05, 0.064, 5.914], [-14.206, 0.064, 5.914], [-2.015, -0.028, 5.94], [-10.172, -0.028, 5.94], [-10.172, -4.036, 5.939], [-10.172, 4.103, 5.939], [-6.05, 4.012, 5.914], [-6.05, -4.127, 5.914], [-10.167, -6.102, 6.118], [-10.167, 2.037, 6.118], [-8.111, 0.047, 6.132], [-8.111, -8.092, 6.132], [-8.111, 4.029, 6.132], [-8.111, -4.111, 6.132], [-6.13, 6.108, 6.062], [-6.13, -2.032, 6.062], [-12.262, -2.033, 7.646], [-4.105, -2.033, 7.646], [-8.143, -2.033, 7.68], [-8.143, 6.106, 7.68], [-5.843, 3.756, 7.849], [-5.843, -4.383, 7.849], [-5.844, 0.319, 7.849], [-14.0, 0.319, 7.849], [-10.41, -0.288, 7.866], [-2.254, -0.288, 7.866], [-10.411, -3.78, 7.866], [-10.411, 4.36, 7.866], [-8.049, 2.038, 7.774], [-8.049, -6.101, 7.774], [-3.907, 2.037, 7.86], [-12.064, 2.037, 7.86], [-9.921, -6.104, 9.518], [-9.921, 2.035, 9.518], [-8.105, 4.385, 9.659], [-8.105, -3.754, 9.659], [-8.106, 7.824, 9.66], [-8.106, -0.316, 9.66], [-13.878, -2.034, 9.631], [-5.722, -2.034, 9.631], [-1.977, 0.008, 9.923], [-10.134, 0.008, 9.923], [-6.075, 0.005, 9.916], [-14.231, 0.005, 9.916], [-6.074, 4.066, 9.916], [-6.074, -4.074, 9.916], [-10.134, -4.076, 9.923], [-10.134, 4.063, 9.923], [-6.416, 2.035, 10.115], [-6.416, -6.104, 10.115], [-4.029, 0.302, 10.154], [-12.185, 0.302, 10.154], [-4.029, 3.768, 10.154], [-12.185, 3.768, 10.154], [-10.372, -2.035, 10.237], [-2.215, -2.035, 10.237], [-8.176, -2.034, 11.768], [-8.178, 6.106, 11.774], [-12.296, -2.033, 11.82], [-4.141, -2.033, 11.818], [-9.894, -4.388, 11.956], [-9.893, 3.758, 11.957], [-1.732, 0.307, 11.959], [-9.894, 0.312, 11.955], [-14.443, -0.294, 11.972], [-6.289, -0.297, 11.961], [-6.289, 4.368, 11.969], [-6.292, -3.78, 11.963], [-3.902, 2.035, 11.972], [-12.061, 2.036, 11.972], [-8.018, 2.038, 12.034], [-8.014, -6.106, 12.036], [-5.754, 2.038, 13.726], [-13.909, 2.036, 13.741], [-12.159, -3.716, 13.809], [-4.006, -3.73, 13.796], [-12.157, -0.351, 13.807], [-4.005, -0.345, 13.8], [-9.741, -2.037, 13.759], [-9.744, 6.104, 13.776], [-6.05, -0.014, 14.023], [-14.202, -0.022, 14.044], [-6.047, 4.091, 14.039], [-6.052, -4.05, 14.024], [-1.968, 0.008, 14.027], [-10.124, 0.007, 14.02], [-10.126, -4.084, 14.021], [-10.126, 4.065, 14.021], [-2.345, 2.033, 14.218], [-10.484, 2.033, 14.216], [-8.08, 0.333, 14.22], [-8.078, -7.81, 14.247], [-8.082, 3.746, 14.24], [-8.08, -4.406, 14.231], [-6.3, 6.106, 14.422], [-6.302, -2.033, 14.377], [-12.152, -2.033, 15.791], [-4.027, -2.035, 15.782], [-8.306, -2.043, 15.829], [-8.325, 6.096, 15.886], [-5.84, 3.74, 16.073], [-5.852, -4.354, 16.079], [-5.86, 0.302, 16.069], [-13.973, 0.331, 16.083], [-10.25, -0.329, 16.056], [-2.14, -0.322, 16.055], [-10.255, -3.745, 16.053], [-10.309, 4.368, 16.058], [-7.877, 2.037, 15.98], [-7.831, -6.109, 15.994], [-4.087, 2.013, 15.93], [-12.232, 2.064, 15.909], [-18.326, 7.962, 18.367], [-16.357, 10.319, 19.965], [-14.183, 4.232, 18.368], [-14.176, 8.063, 18.334], [-14.007, 12.268, 18.33], [-10.424, 4.13, 18.367], [-10.346, 8.043, 18.332], [-10.185, 12.262, 18.324], [-8.05, 6.084, 20.013], [-16.222, 1.872, 19.966], [-22.057, 8.114, 18.385], [-20.018, 5.737, 21.137], [-19.04, 9.133, 21.838], [-16.922, 4.475, 21.996], [-15.668, 7.713, 21.994], [-14.766, 11.753, 22.329], [-13.581, 3.056, 21.895], [-12.552, 6.438, 21.14], [-12.178, 10.164, 20.77], [-10.005, 4.588, 22.233], [-9.637, 8.51, 22.316], [-6.241, 7.603, 22.26], [-17.767, 6.815, 24.944], [-17.026, 10.514, 24.944], [-14.801, 5.335, 24.944], [-14.06, 9.035, 24.944], [-13.318, 12.734, 24.944], [-11.835, 3.855, 24.944], [-11.094, 7.555, 24.944], [-10.352, 11.254, 24.944], [-8.128, 6.075, 24.944], [-15.543, 1.635, 24.944], [-20.733, 8.295, 24.944], [-19.621, 5.705, 27.92], [-18.879, 9.405, 27.92], [-16.655, 4.225, 27.92], [-15.913, 7.925, 27.92], [-15.172, 11.624, 27.92], [-13.689, 2.745, 27.92], [-12.947, 6.445, 27.92], [-12.206, 10.144, 27.92], [-9.982, 4.965, 27.92], [-9.24, 8.665, 27.92], [-6.274, 7.185, 27.92]]}, "structure_relaxed_by_DFT": {"cell_angstrom": [[-8.156, 8.139, 0.0], [-8.156, -8.139, 0.0], [0.0, 0.0, 33.42]], "elements": ["O", "O", "O", "O", "O", "O", "O", "O", "Hf", "Hf", "Hf", "Hf", "Hf", "Hf", "Hf", "Hf", "O", "O", "O", "O", "O", "O", "O", "O", "Sr", "Sr", "Sr", "Sr", "O", "O", "O", "O", "O", "O", "O", "O", "Sr", "Sr", "Sr", "Sr", "O", "O", "O", "O", "O", "O", "O", "O", "Hf", "Hf", "Hf", "Hf", "Hf", "Hf", "Hf", "Hf", "O", "O", "O", "O", "O", "O", "O", "O", "Sr", "Sr", "Sr", "Sr", "O", "O", "O", "O", "O", "O", "O", "O", "Sr", "Sr", "Sr", "Sr", "O", "O", "O", "O", "O", "O", "O", "O", "Hf", "Hf", "Hf", "Hf", "Hf", "Hf", "Hf", "Hf", "O", "O", "O", "O", "O", "O", "O", "O", "Sr", "Sr", "Sr", "Sr", "O", "O", "O", "O", "O", "O", "O", "O", "Sr", "Sr", "Sr", "Sr", "Na", "Na", "Na", "Na", "Na", "Na", "Na", "Na", "Na", "Na", "Na", "Na", "Na", "Na", "Na", "Na", "Na", "Na", "Na", "Na", "Na", "Na", "Na", "Na", "Na", "Na", "Na", "Na", "Na", "Na", "Na", "Na", "Na", "Na", "Na", "Na", "Na", "Na", "Na", "Na", "Na", "Na", "Na", "Na"], "positions_angstrom": [[-6.122, 2.038, 5.5], [-6.122, -6.101, 5.5], [-12.189, -4.011, 5.71], [-4.033, -4.011, 5.71], [-12.189, -0.052, 5.711], [-4.033, -0.052, 5.711], [-10.022, -2.032, 5.634], [-10.022, 6.107, 5.634], [-6.05, 0.064, 5.914], [-14.206, 0.064, 5.914], [-2.015, -0.028, 5.94], [-10.172, -0.028, 5.94], [-10.172, -4.036, 5.939], [-10.172, 4.103, 5.939], [-6.05, 4.012, 5.914], [-6.05, -4.127, 5.914], [-10.167, -6.102, 6.118], [-10.167, 2.037, 6.118], [-8.111, 0.047, 6.132], [-8.111, -8.092, 6.132], [-8.111, 4.029, 6.132], [-8.111, -4.111, 6.132], [-6.13, 6.108, 6.062], [-6.13, -2.032, 6.062], [-12.262, -2.033, 7.646], [-4.105, -2.033, 7.646], [-8.143, -2.033, 7.68], [-8.143, 6.106, 7.68], [-5.843, 3.756, 7.849], [-5.843, -4.383, 7.849], [-5.844, 0.319, 7.849], [-14.0, 0.319, 7.849], [-10.41, -0.288, 7.866], [-2.254, -0.288, 7.866], [-10.411, -3.78, 7.866], [-10.411, 4.36, 7.866], [-8.049, 2.038, 7.774], [-8.049, -6.101, 7.774], [-3.907, 2.037, 7.86], [-12.064, 2.037, 7.86], [-9.921, -6.104, 9.518], [-9.921, 2.035, 9.518], [-8.105, 4.385, 9.659], [-8.105, -3.754, 9.659], [-8.106, 7.824, 9.66], [-8.106, -0.316, 9.66], [-13.878, -2.034, 9.631], [-5.722, -2.034, 9.631], [-1.977, 0.008, 9.923], [-10.134, 0.008, 9.923], [-6.075, 0.005, 9.916], [-14.231, 0.005, 9.916], [-6.074, 4.066, 9.916], [-6.074, -4.074, 9.916], [-10.134, -4.076, 9.923], [-10.134, 4.063, 9.923], [-6.416, 2.035, 10.115], [-6.416, -6.104, 10.115], [-4.029, 0.302, 10.154], [-12.185, 0.302, 10.154], [-4.029, 3.768, 10.154], [-12.185, 3.768, 10.154], [-10.372, -2.035, 10.237], [-2.215, -2.035, 10.237], [-8.176, -2.034, 11.774], [-8.178, 6.106, 11.781], [-12.299, -2.035, 11.822], [-4.145, -2.033, 11.82], [-9.891, -4.387, 11.939], [-9.89, 3.758, 11.941], [-1.729, 0.308, 11.943], [-9.892, 0.314, 11.938], [-14.452, -0.293, 11.955], [-6.298, -0.298, 11.941], [-6.298, 4.371, 11.95], [-6.301, -3.777, 11.944], [-3.901, 2.035, 11.981], [-12.061, 2.034, 11.98], [-8.017, 2.038, 12.045], [-8.012, -6.108, 12.049], [-5.776, 2.038, 13.691], [-13.927, 2.035, 13.71], [-12.167, -3.719, 13.769], [-4.017, -3.73, 13.754], [-12.165, -0.355, 13.766], [-4.016, -0.338, 13.761], [-9.751, -2.037, 13.731], [-9.76, 6.103, 13.746], [-6.056, -0.011, 14.009], [-14.2, -0.02, 14.036], [-6.048, 4.089, 14.029], [-6.055, -4.053, 14.013], [-1.976, 0.005, 14.015], [-10.133, 0.004, 14.009], [-10.133, -4.081, 14.009], [-10.138, 4.066, 14.01], [-2.361, 2.033, 14.181], [-10.511, 2.033, 14.176], [-8.089, 0.34, 14.196], [-8.085, -7.814, 14.234], [-8.091, 3.749, 14.227], [-8.087, -4.411, 14.208], [-6.319, 6.105, 14.391], [-6.327, -2.033, 14.334], [-12.164, -2.036, 15.786], [-4.05, -2.034, 15.774], [-8.318, -2.04, 15.816], [-8.343, 6.095, 15.869], [-5.822, 3.733, 16.039], [-5.843, -4.346, 16.048], [-5.857, 0.298, 16.037], [-13.953, 0.336, 16.05], [-10.271, -0.334, 16.025], [-2.174, -0.326, 16.022], [-10.275, -3.739, 16.021], [-10.35, 4.369, 16.026], [-7.849, 2.037, 15.974], [-7.81, -6.108, 15.987], [-4.067, 2.005, 15.93], [-12.211, 2.076, 15.921], [-18.312, 7.957, 18.343], [-16.386, 10.348, 19.912], [-14.197, 4.235, 18.356], [-14.192, 8.075, 18.317], [-13.994, 12.255, 18.303], [-10.444, 4.146, 18.343], [-10.349, 8.034, 18.303], [-10.162, 12.267, 18.298], [-8.032, 6.082, 19.968], [-16.242, 1.855, 19.926], [-22.048, 8.123, 18.36], [-20.053, 5.727, 20.999], [-19.04, 9.112, 21.786], [-16.925, 4.48, 21.931], [-15.669, 7.716, 21.912], [-14.77, 11.766, 22.297], [-13.577, 3.089, 21.827], [-12.532, 6.447, 20.991], [-12.169, 10.161, 20.724], [-10.017, 4.562, 22.193], [-9.626, 8.471, 22.29], [-6.224, 7.648, 22.222], [-17.766, 6.816, 24.979], [-17.025, 10.516, 24.979], [-14.8, 5.336, 24.979], [-14.059, 9.036, 24.979], [-13.317, 12.736, 24.979], [-11.834, 3.856, 24.979], [-11.093, 7.556, 24.979], [-10.352, 11.256, 24.979], [-8.127, 6.076, 24.979], [-15.542, 1.637, 24.979], [-20.732, 8.296, 24.979], [-19.62, 5.706, 27.955], [-18.879, 9.406, 27.955], [-16.654, 4.226, 27.955], [-15.913, 7.926, 27.955], [-15.171, 11.626, 27.955], [-13.688, 2.746, 27.955], [-12.947, 6.446, 27.955], [-12.205, 10.146, 27.955], [-9.981, 4.966, 27.955], [-9.239, 8.666, 27.955], [-6.273, 7.186, 27.955]]}, "work_of_adhesion_is_capped": "The calculated work to part is larger than the metal's own work of cohesion, so the work of adhesion is the latter. The work to part is the interface's, and a margin of under about 0.1 J/m² doesn't settle which would break first.", "notes_on_the_results": {"warnings": ["The first layer's atoms have moved sideways against one another by 1.0 Å in rms, so that layer has turned or rearranged under the rest of the film, and the results are for that structure. In PET-MAD this placing takes 0.45 J/m² to part, against a median of 0.44 for all 16."]}, "run_times": ["search of a film's placings with PET-MAD (164 atoms): 168 s on 16 vCPUs (AMD EPYC).", "r²SCAN+rVV10 relaxation of a slab, 5 runs (44 to 164 atoms): 27 to 738 s each on 16 vCPUs (AMD EPYC, Intel Xeon).", "r²SCAN+rVV10 levels of a slab (164 atoms): 139 s on 16 vCPUs (AMD EPYC)."]}